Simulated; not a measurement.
{"formula": "WSe2", "space_group": "P6_3/mmc", "property": "point defect", "of": {"defect": "Sb on Se's site"}, "method": {"name": "r²SCAN+rVV10 supercell at one k-point, searched from several starting structures in PBEsol, corrected for its size, and set against HSE06's band edges, with the energies of the states that are stable or nearly so from a larger supercell of 114 atoms", "program": "VASP 6.6.1, with our DFT code for the band edges and the permittivity, and pydefect 0.10.1 for the correction", "known_error": "Twenty-four acceptors' levels were 0.26 eV from measured ones on average, and mostly too deep; formation energies were 0.5 eV off for Schottky and Frenkel pairs, nearly all in halides, and a like calculation of neutral oxygen vacancies was 0.8 eV off; those tests had no larger supercell, with which 21 acceptors' error fell from 0.22 to 0.16 eV."}, "notes": ["Charges from +1 to −1 were calculated, in a supercell of 54 atoms whose images lie 9.9 Å apart. There, at one mean-value k-point, away from Γ, VASP relaxed ten defect structures with PBEsol, and then, with r²SCAN+rVV10, the best at each charge that the defect held. A relaxation stops, often at its first step in the second functional, once it is predicted to gain under 4 meV more in the first or 8 meV in the second, and that gain is counted. One that runs out of steps may have up to 50 meV left. The size correction (after Kumagai and Oba) uses a static permittivity of 6.4 to 14.6 by axis.", "Only the nearest neighbours are listed, so longer bonds may be left out.", "The remaining notes are on the crystal's structure and ground state.", "The gap in r²SCAN+rVV10 is typically 20 to 30% too narrow, by our tests."], "caution": "Some of these results are doubtful; see the notes after them.", "values": {"host_band_gap_eV": 1.5, "stable_charges": [0, -1], "transition_levels": [{"charges": "0/-1", "above_valence_band_eV": 0.09, "below_conduction_band_eV": 1.41, "kind": "shallow acceptor"}], "formation_energy_with_fermi_level_at_valence_band_top_eV": {"0": 1.58, "-1": 1.67}, "formation_energy_with_fermi_level_in_mid_gap_eV": 0.92, "growth_for_these_energies": {"favours_the_defect": "most", "chemical_potentials_from_elements_at_0_K_eV": {"Sb": 0.0, "Se": -0.92}, "in_equilibrium_with": ["elemental Sb", "elemental W"]}}, "structure": {"cell": {"a": 3.3, "c": 13.149}, "sites": [["W", "2c", "1/3", "2/3", 0.25], ["Se", "4f", "1/3", "2/3", 0.6233]], "relaxed_in": "r²SCAN+rVV10", "starting_structure": "a measured one from the Crystallography Open Database"}, "ground_state": {"method": "r²SCAN+rVV10", "program": "our DFT code", "energy_above_hull_meV_per_atom": 0, "magnetic_order": "none"}, "notes_on_the_results": {"notes": ["Aligned by the mean electrostatic potential, HSE06's valence-band top lies 0.18 eV below r²SCAN+rVV10's, and its conduction-band bottom 0.20 eV above r²SCAN+rVV10's, whose gap is 1.12 eV with the supercell's settings. These values leave out spin–orbit coupling, which narrows the ground state's gap by 0.08 eV. Unless it is said below, a deep level stays put while those edges move, so its depth changes by that edge's shift.", "With r²SCAN+rVV10, VASP also relaxed the states that are stable or nearly so in a larger supercell, of 114 atoms whose images lie 14.4 Å apart, and corrected them likewise. That changed their energies by +0.03 eV at +1, 0.00 eV at 0 and −0.03 eV at −1. The results include those changes, while the structures and any other state's energy are the first cell's. Counting from the valence-band top, the first cell alone gave (0/−1) shallow, about 0.093 eV from the valence-band top by a hydrogen-like model.", "The level (0/−1) is shallow: no deeper state of its hole was found by a search that began in PBEsol, and a hydrogen-like model with a calculated band mass of 0.84 free-electron masses binds it by roughly 0.093 eV.", "At a charge of −1, it has 3 W at 2.73 Å and 6 Se at 3.32 Å, where Se had 3 W at 2.53 Å and 6 Se at 3.30 Å, and lies 0.3 Å off the site.", "With the Fermi level at the valence-band top, the formation energy is 1.84 eV at a charge of +1. By these runs that charge is never stable, and in a larger cell the defect may not keep it.", "The functionals r²SCAN+rVV10 and HSE06 agree that this defect can turn negative (an acceptor level), and that it is stable at a charge of 0 and −1. A level counts here however deep it is, and needn't dope the crystal. No level has a value in two of them. These results aren't independent: the hybrid starts from r²SCAN+rVV10's structures and spins and tries no other charge, and r²SCAN+rVV10 takes HSE06's band edges. The defect wasn't calculated in DD-RSH-CAM.", "Across a series of dopants on Se's site in this crystal, r²SCAN+rVV10 and HSE06 mostly agree on the trend of the levels that both give as values. Among 6 dopants, 19 pairs of those levels have the same charges and lie at least 5% of the gap apart in some functional, and both put 18 of these pairs in the same order. That leaves out any level that one of them doesn't settle, on which they may agree less. On whether a dopant can turn positive, negative, both or neither anywhere in the gap, they agree for 8 of the 8 whose stable charges both give. DD-RSH-CAM has too few of those levels to be compared."]}, "run_times": {"this_property": ["Our DFT code, r²SCAN single point, 2 runs (6 atoms): 4 s (363 k-points) and 6 s (98 k-points) on 4 vCPUs.", "Our DFT code, r²SCAN single point with band energies, 3 runs (6 atoms): from 4 s (98 k-points, bands at 27 k-points) to 15 s (243 k-points, bands at 4 k-points) on 4 vCPUs, summing to 28 s.", "Our DFT code, HSE06 single point with band energies (6 atoms, 128 k-points, bands at 3 k-points): 21 s on 16 vCPUs (AMD EPYC).", "Our DFT code, r²SCAN DFPT Γ-point phonons, permittivity and Born charges with their ground state (6 atoms, 128 k-points, further k-points of its own for the field's response): 44 s on 4 vCPUs (AMD EPYC 9R45).", "pydefect, finite-size charge corrections, 14 runs: 2 to 3 s each on 4 vCPUs (Intel Xeon), summing to 31 s.", "Its runs, timed or not, include those on the perfect crystal, and any on an element, but not those behind its hull of competing phases."]}}